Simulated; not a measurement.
{"formula": "La8RhIr4", "space_group": "R-3m", "property": "Bader charges", "method": {"name": "r²SCAN, with Bader's analysis of the density", "program": "our DFT code", "known_error": "In our tests on over 100 crystals, our DFT code's and VASP's mean charges of an element differed by 0.01 e in the median, and by about 0.3 e at most, in perchlorates, where our DFT code's match a calculation with all the electrons."}, "notes": ["Sites are numbered by element in the order of the structure's list, and are given only where an element's atoms differ by 0.05 e or more.", "A Bader charge is not an oxidation state: in a salt it's usually smaller, and in an alloy it also counts how the atoms share the space.", "Our own script averages the atoms' charges, and gives any maximum of the density on a bond between two like atoms of a non-metal or metalloid to those atoms.", "Electrons between the atoms, as in an electride, count as an atom's unless the density has a maximum there.", "The values leave out spin–orbit coupling."], "caution": "The crystal's structure or ground state is in some doubt; see the notes after the results.", "values": {"mean_charges_e": {"La": 1.16, "Rh": -1.61, "Ir": -1.91}, "charges_of_unlike_sites_e": {"La1": 1.02, "La2": 1.2, "Ir1": -1.96, "Ir2": -1.9}, "mean_basin_volumes_Å3": {"La": 30.3, "Rh": 31.9, "Ir": 33.8}}, "structure": {"cell": {"a": 8.453, "c": 19.836}, "sites": [["La", "6c", 0, 0, 0.2412], ["La", "18h", 0.1628, 0.8372, 0.088], ["Rh", "3a", 0, 0, 0], ["Ir", "3b", 0, 0, 0.5], ["Ir", "9d", 0.5, 0, 0.5]], "relaxed_in": "r²SCAN", "starting_structure": "a calculated one from the Alexandria database"}, "ground_state": {"method": "r²SCAN", "program": "our DFT code", "energy_above_hull_meV_per_atom": 32, "magnetic_order": "ferromagnetic", "kind_of_order_is_decided_in_this_method": false}, "notes_on_the_results": {"notes": ["The remaining notes are on the crystal's structure and ground state.", "The magnetic order is undecided, since no order with opposed spins was tried. DFT often gives a metal weak moments that the real one lacks, so this one's may not be real."]}, "run_times": {"this_property": ["Our DFT code, r²SCAN single point with Bader charges (13 atoms, 6×6×6 k-mesh, spin-polarised): 64 s on 16 vCPUs (AMD EPYC)."]}}